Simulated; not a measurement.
{"formula": "RbCrSnTe3", "space_group": "P2_1/m", "property": "magnetic ordering temperature, exchange couplings and magnons", "method": {"name": "r²SCAN+rVV10 fit to collinear orders' energies, with a classical Monte Carlo", "program": "The DFT code and UppASD 6.0.2", "known_error": "On insulators in our tests, it came within a quarter of the measured ordering temperature for 8 of 17, and was mostly too high."}, "notes": ["These values belong to the calculated collinear order, which may well not be the real one, and another order would have others.", "The couplings are from the energies of collinear orders, with the relaxed crystal held. 12 runs were made, in cells of up to 24 atoms. The k-meshes have 24 to 48 points.", "The Curie–Weiss temperature is much rougher than an ordering temperature, and can have the wrong sign where couplings compete.", "A coupling's neighbours are the number of such pairs that an atom of its first site has, on average.", "The model lacks the coupling between spins two steps apart along a row of neighbours that repeats every 4.20 Å. Where other fits of ours had such a coupling, it made 23 of 149 otherwise stable orders unstable, so a spiral isn't ruled out for the crystal.", "With the same couplings, quantum spins S would have mean-field and Curie–Weiss temperatures (S + 1)/S times as large as these classical ones.", "For Cr, Mn, Fe and Ni, r²SCAN's couplings are about 1.2 to 2.2 times too strong (judging by Alaei et al., arXiv:2504.15764). Classical spins order too low, which partly hides that in the temperature.", "The values leave out spin–orbit coupling.", "The remaining notes are on the crystal's structure and ground state.", "r²SCAN+rVV10 can choose the wrong magnetic order, or give one to a crystal that really has none."], "caution": "Some of these results are doubtful; see the notes after them.", "structure": {"cell": {"a": 9.271, "b": 4.195, "c": 11, "beta": 109.82}, "sites": [["Rb", "2e", 0.2078, 0.25, 0.2483], ["Cr", "2e", 0.6314, 0.25, 0.1539], ["Sn", "2e", 0.1306, 0.25, 0.5508], ["Te", "2e", 0.1514, 0.25, 0.813], ["Te", "2e", 0.5764, 0.25, 0.8956], ["Te", "2e", 0.6404, 0.25, 0.4168]], "relaxed_in": "r²SCAN+rVV10", "starting_structure": "a calculated one from the Alexandria database"}, "values": {"curie_temperature_K": 83, "mean_field_temperature_K": 381, "curie_weiss_temperature_K": 381, "model_keeps_the_order": true, "magnon_bandwidth_meV": 101, "mean_spins_with_what_they_induce_μB": {"Cr": 3.0}, "chief_couplings": [{"pair": "Cr–Cr", "distance_Å": 4.02, "neighbours": 2, "J_meV": 26.0}, {"pair": "Cr–Cr", "distance_Å": 4.19, "neighbours": 2, "J_meV": 22.1}, {"pair": "Cr–Cr", "distance_Å": 8.59, "neighbours": 2, "J_meV": 1.1}]}, "ground_state": {"method": "r²SCAN+rVV10", "program": "dft", "energy_above_hull_meV_per_atom": 22, "magnetic_order": "ferromagnetic", "kind_of_order_is_decided_in_this_method": false}, "notes_on_the_results": {"notes": ["They are fitted to E = −Σ J e·e over pairs of unit vectors, so a positive J favours parallel spins. There are 4 couplings, out to 8.8 Å, which take in those of longer bonds. Of the couplings, 1 is too small to tell from none, and taken as none. The fit has no separate term for one bond within that reach, at 7.17 Å, so its coupling is either missing or taken in by others. The fit misses the energies by 0.61 meV per spin, where those energies span 72 meV per spin.", "All of one atom's couplings add up to: Cr +98.5 meV.", "In the model this order is stable against every small turn, so no spiral, canting or other order lies lower.", "In one direction its order has next to no stiffness, since its layers or chains are hardly coupled or since couplings cancel, and a lone layer or chain of such spins never quite orders. So the Monte Carlo's figure is only an estimate: the temperature at which the order spreads across the finite sample that was simulated, or across one of its layers. Whether and where the real crystal orders would depend on its anisotropy and on quantum fluctuations, which are left out.", "The magnons are from linear spin-wave theory without anisotropy, and some spins twist almost freely, at least in one direction, so no stiffness is given for the long waves.", "The remaining notes are on the crystal's structure and ground state.", "The magnetic order is undecided, since the lowest states are too close to rank with confidence.", "The gap depends on the order: in r²SCAN+rVV10 and on the same k-points, another state, with opposed spins and no net moment, has a gap that is 0.11 eV wider.", "Calculated moments can open a gap as narrow as this crystal's in one that is really a metal, as r²SCAN's do in TaSe₂, though a real gap may also be wider."]}, "run_times": {"this_property": ["r²SCAN+rVV10 single point, 12 runs (spin-polarised): from 7 s (12 atoms, 48 k-points) to 60 s (24 atoms, 30 k-points) on 16 vCPUs, summing to 4.9 min.", "UppASD, classical Heisenberg Monte Carlo temperature scan with the model's ground state and spin waves (2 spins and 6 couplings per cell, supercells of some thousands of spins): 30 s on 16 vCPUs (Intel Xeon).", "Together these used 86 vCPU-minutes."]}}